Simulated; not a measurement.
{"formula": "Ba3SrTe2O9", "space_group": "P-3m1", "property": "orbital make-up of the electronic states", "method": {"name": "r²SCAN, with Löwdin's projections of the states", "program": "our DFT code", "known_error": "In our tests on 61 crystals, our DFT code and VASP agreed within 0.05 eV on a centre and 1 point on a share nine times in ten, but another choice of orbitals often changes a share by 10 to 60% of itself, and typically moves a centre by 0.1 eV, or by 0.3 for an early metal's d and 0.7 for a metal's p."}, "notes": ["Our DFT code projects the states on free atoms' orbitals, made orthogonal by Löwdin's method, and our own script averages over energy, so counts and shares are approximate.", "A shell's centre is the mean energy of the middle 80% of its filled states, over all its element's atoms, and its marks are the means around their 10% and 90% points. Its count includes its share of the bonds, so a formally empty shell has one too.", "What a shell has below the lowest energy that is counted, as in the 2s bands of N, O and F, is left out, so its count can be short.", "Energies are from the Fermi level, and states are counted down to −12 eV, or −17 for Ba 5p and Te 5s. A shell may have gaps between its marks, so its centre is a mean and needn't be a level. Weight in a distant band can pull a mark far out, and the centre too.", "Densities of states are of both spins, and are converged to about 5%, except beside narrow peaks and in dips. Those at the Fermi level are averaged over about 0.1 eV, so beside a steep edge they take in its tail.", "The rest of the states lies in shells that aren't named, such as most elements' outer s, or in no orbital, as between the atoms. Most metals' empty p shells aren't projected on, so their neighbours' counts and shares take in part of that weight.", "The empty d shells of Ba and Sr are projected on for the shares, and not for the counts.", "The d shells of Ba and Sr are wide enough to take in part of the neighbours' states, so their weight at the Fermi level can be too high.", "These states are calculated without spin–orbit coupling, which would split Ba 5p and Te 5p."], "caution": "The crystal's structure or ground state is in some doubt; see the notes after the results.", "values": {"filled_shells": {"Ba 5p": {"electrons_per_atom": 5.9, "centre_eV": -13.72, "lower_mark_eV": -13.9, "upper_mark_eV": -13.6}, "Te 5s": {"electrons_per_atom": 1.1, "centre_eV": -9.87, "lower_mark_eV": -12.8, "upper_mark_eV": -1.0}, "Te 5p": {"electrons_per_atom": 1.5, "centre_eV": -6.97, "lower_mark_eV": -7.9, "upper_mark_eV": -3.8}, "O 2p": {"electrons_per_atom": 5.1, "centre_eV": -4.36, "lower_mark_eV": -6.9, "upper_mark_eV": -3.1}}, "states_at_the_fermi_level_per_eV_per_atom": 0.01, "mean_states_per_eV_per_atom_in_ranges_from_the_fermi_level": {"−1.5 to 0 eV": 0.063, "−0.3 to 0 eV": 0.014, "0 to 0.3 eV": 0.014, "0 to 1.5 eV": 0.07}, "shares_at_the_fermi_level_percent": {"O 2p": 54, "Te 5s": 25, "Te 5p": 10, "Sr 4d": 2, "the rest": 7}, "states_at_the_fermi_level_per_eV_per_atom_of_its_element": {"Ba 5d": 0.0, "Sr 4d": 0.003, "Te 5s": 0.019, "Te 5p": 0.008, "O 2p": 0.009}}, "structure": {"cell": {"a": 6.115, "c": 7.451}, "sites": [["Ba", "1a", 0, 0, 0], ["Ba", "2d", "1/3", "2/3", 0.3204], ["Sr", "1b", 0, 0, 0.5], ["Te", "2d", "1/3", "2/3", 0.8324], ["O", "3e", 0.5, 0, 0], ["O", "6i", 0.1823, 0.8177, 0.6862]], "relaxed_in": "r²SCAN", "starting_structure": "a calculated one from the Alexandria database"}, "ground_state": {"method": "r²SCAN", "program": "our DFT code", "energy_above_hull_meV_per_atom": 100, "magnetic_order": "none"}, "notes_on_the_results": {"notes": ["Within 1.5 eV of the Fermi level the density of states, per eV and atom and averaged over about 0.1 eV, is highest (0.12) at +0.70 eV. Within 1.5 eV of the Fermi level it is lowest (0.003) at +0.05 eV.", "The remaining notes are on the crystal's structure and ground state.", "The ground state's bands, in r²SCAN, touch or overlap only slightly, and that functional can close a real gap."]}, "run_times": {"this_property": ["Our DFT code, r²SCAN single point with density of states, 2 runs (15 atoms, 144 k-points, 1,521-point k-mesh for the density of states): 23 to 26 s each on 16 vCPUs (AMD EPYC).", "Of these, the runs added for the analysis of the shells (methods run: r²SCAN) used 6.1 vCPU-minutes.", "Of these, the runs added for the analysis of the Fermi level (methods run: r²SCAN) used 6.9 vCPU-minutes.", "A calculation may also rest on runs that weren't added for it."]}}